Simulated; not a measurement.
{"formula": "Zn2GeSiP4", "space_group": "I-4", "property": "point defect", "of": {"defect": "Fe on Zn's site", "site": ["Zn", "2c", 0, 0.5, 0.25]}, "method": {"name": "HSE06 supercell at one k-point, with the atoms held where r²SCAN left them after a search in PBEsol, and corrected for its size", "program": "VASP 6.6.1, with our DFT code for the band gap and the permittivities, and pydefect 0.10.1 for the correction", "known_error": "Twelve levels of V to Ni in five semiconductors, none an oxide or halide, lay 0.2 eV too near the valence band on average and up to 0.75."}, "notes": ["Where Fe has a partly filled d or f shell, its levels are less sure, since its structures and spins come from semilocal functionals, and a hybrid too can misplace such a shell.", "An electron that might trap itself beside it wasn't sought. Only the nearest neighbours are listed, so longer bonds may be left out.", "The remaining notes are on the crystal's structure and ground state.", "The gap in r²SCAN is typically 20 to 30% too narrow, by our tests."], "values": {"host_band_gap_eV": 1.89, "stable_charges": [0, -1], "transition_levels": [{"charges": "0/-1", "above_valence_band_eV": 1.55, "below_conduction_band_eV": 0.34}]}, "structure": {"cell": {"a": 5.413, "c": 10.595}, "sites": [["Zn", "2a", 0, 0, 0], ["Zn", "2c", 0, 0.5, 0.25], ["Ge", "2b", 0, 0, 0.5], ["Si", "2d", 0, 0.5, 0.75], ["P", "8g", 0.2395, 0.2563, 0.6277]], "relaxed_in": "r²SCAN", "starting_structure": "a calculated one from the Open Quantum Materials Database"}, "ground_state": {"method": "r²SCAN", "program": "our DFT code", "energy_above_hull_meV_per_atom": 0, "magnetic_order": "none"}, "notes_on_the_results": {"notes": ["Charges from +2 to −4 were calculated, in a supercell of 48 atoms whose images lie 10.1 Å apart. There, at one mean-value k-point, away from Γ, VASP relaxed 32 defect structures with PBEsol, and then, with r²SCAN, the best at each charge that the defect held. A relaxation stops, often at its first step in the second functional, once it is predicted to gain under 4 meV more in the first or 8 meV in the second, and that gain is counted. One that runs out of steps may have up to 50 meV left. The size correction (after Kumagai and Oba) uses a static permittivity of 11.7 to 11.9 by axis. Of two sites it is on the one that is lowest at a charge of 0, by 0.09 eV in PBEsol. Its other charges were started only there, and on another site its levels may differ.", "VASP then ran HSE06 on three of the defect's structures and on the perfect cell, with the atoms held. Those are the states that were stable in r²SCAN or might become so, with any other spin that lay lowest in PBEsol but that neither of the two could hold, and the hybrid hasn't tested any other charge. The valence-band top is the perfect cell's highest level, moved by r²SCAN's step from its k-point to the true top, and the gap of 1.9 eV is HSE06's by our DFT code.", "As the Fermi level rises through the gap, the defect's charge goes from 0 to −1. (0/−1) lies 1.55 eV above the valence-band top and 0.34 eV below the conduction-band bottom. No positive state was found to be stable in the gap (though the crossing (+1/0) lies only 0.01 eV inside the valence band).", "Counting from the valence-band top, the study from r²SCAN's energies, in the same gap, has (+1/0) at 0.27 eV; (0/−1) at 1.19 eV.", "At a charge of 0, with four unpaired electrons and 95% of the atoms' spin on one Fe, it has 4 P at 2.33 Å, where Zn had 4 P at 2.36 Å. At a charge of −1, with three unpaired electrons and 95% of the atoms' spin on one Fe, it has 4 P at 2.27 Å, where Zn had 4 P at 2.36 Å."]}, "run_times": {"this_property": ["Our DFT code, r²SCAN single point (8 atoms, 75 k-points): 7 s on 4 vCPUs (AMD EPYC).", "Our DFT code, HSE06 single point with band energies, 2 runs (8 atoms, 5×5×5 k-mesh): 62 s (bands at 1 k-point) and 91 s (bands at 3 k-points) on 16 vCPUs (AMD EPYC).", "Our DFT code, r²SCAN single point with band energies (8 atoms, 128 k-points, bands at 4 k-points): 10 s on 4 vCPUs (AMD EPYC).", "Our DFT code, r²SCAN DFPT Γ-point phonons, permittivity and Born charges with their ground state (8 atoms, 5×5×5 k-mesh, further k-points of its own for the field's response): 27 s on 16 vCPUs (AMD EPYC).", "pydefect, finite-size charge corrections, 38 runs: 2 to 4 s each on 4 vCPUs, summing to 87 s.", "Its runs, timed or not, include those on the perfect crystal, and the semilocal search for the defect's structures."]}}